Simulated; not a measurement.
{"formula": "Sc2NiAu", "space_group": "P4/mmm", "property": "plasma frequency and Fermi velocity", "method": {"name": "r²SCAN", "program": "The DFT code and BoltzTraP2 26.3.1", "known_error": "In our tests on 28 metals, its plasma frequencies missed the measured ones by 13% in the median and were mostly too high, most of all in the magnets Fe and FeSn, at 1.7 and 2.6 times the measured."}, "notes": ["BoltzTraP2 interpolated the bands from 1695 irreducible k-points. The sums over the Fermi surface are at 300 K, without spin–orbit coupling. The plasma frequency is Drude's, unscreened. All electrons are taken to have one mean free path λ, which isn't calculated. Correlations that make electrons heavier are left out."], "structure": {"cell": {"a": 3.246, "c": 6.637}, "sites": [["Sc", "2g", 0, 0, 0.2302], ["Ni", "1c", 0.5, 0.5, 0], ["Au", "1d", 0.5, 0.5, 0.5]], "relaxed_in": "r²SCAN", "starting_structure": "a calculated one from the Alexandria database"}, "values": {"plasma_frequency_eV": 6.31, "rms_fermi_velocity_1e5_m_per_s": 6.25, "resistivity_times_mean_free_path_1e-16_ohm_m2": 7.97, "lowest_plasma_frequency_eV": 6.28, "highest_plasma_frequency_eV": 6.32, "resistivity_times_mean_free_path_along_best_axis_1e-16_ohm_m2": 7.88, "resistivity_times_mean_free_path_along_worst_axis_1e-16_ohm_m2": 8.02}, "ground_state": {"method": "r²SCAN", "program": "dft", "energy_above_hull_meV_per_atom": 16, "magnetic_order": "none"}, "notes_on_the_results": {"notes": ["The plasma frequency is 6.32 eV in the ab plane and 6.28 along c, with a root mean square of 6.31. On their own k-mesh, these sums have 0.68 states per eV and atom at the Fermi level.", "The resistivity times λ is 8.02 × 10⁻¹⁶ Ω m² in the ab plane and 7.88 along c, with a harmonic mean of 7.97."]}, "run_times": {"this_property": ["r²SCAN single point with band energies, 6 runs (4 atoms, 576 k-points): from 10 s (bands at 108 k-points) to 15 s (bands at 320 k-points) on 4 vCPUs (AMD EPYC), summing to 77 s.", "r²SCAN single point with band energies (4 atoms, 576 k-points, bands at 1,695 k-points): 11 s on 16 vCPUs (AMD EPYC).", "BoltzTraP2, band interpolation and Boltzmann transport, 4 runs (4 atoms, 4 bands): from 11 s (108 irreducible k-points) to 27 s (1,695 irreducible k-points) on 4 vCPUs (AMD EPYC), summing to 63 s.", "Together these used 12 vCPU-minutes."]}}